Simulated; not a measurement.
{"step": "Al(CH3)2Cl2* + NiCl* → Al(CH3)Cl2* + Ni(CH3)Cl*", "face": "NiAl(100)", "about": "Part of a network of reactions for the thermal atomic layer deposition of NiAl on itself. The slab was cut from the crystal at rev-vdW-DF2's lattice (a = 2.881 Å), and is 8.6 Å thick, with its lowest 57% of atoms held and Al outermost. In rev-vdW-DF2 its surface energy is 26% above that of the lowest face that was tried, (110), at chemical potentials midway between those of the film's equilibria with its two neighbouring solids. In rev-vdW-DF2's tests of this slab with Cl, CO and an adatom, a finer k-mesh than the energies' moved an energy of adsorption by up to 0.02 eV (1.4%), a wider cell (where the site was the same) by 0.007 eV (0.4%), and more held layers by 0.03 eV (1.9%), where the percentages are of those energies' mean size.", "method": "Plane-wave PAW DFT in our DFT code. rev-vdW-DF2 made the structures and vibrations, from starts that learned potentials proposed, and r²SCAN+rVV10, optB88-vdW and RPBE are single points on those structures. optB88-vdW is close kin to rev-vdW-DF2, so their agreement shows little, and RPBE has no dispersion, so it binds large fragments too weakly. A star marks what is adsorbed. Each fragment is alone in its cell on a clean face, where a film that grows is crowded and rough. Energies are electronic, with no zero-point energy unless they say so. The slab is Al48Ni36, with its lowest 48 atoms held, in a cell of 1.00 nm² by 27.5 Å, with a dipole correction. Its k-mesh is 2×2 shifted for structures and 3×3 shifted for energies, which are extrapolated from a Gaussian smearing of 0.2 eV. Each energy had a search for lower electronic states. rev-vdW-DF2's also tested for a magnet, and the other methods have spin only where it found one. Wavenumbers are with the slab held still, so by the reduced mass the stretch of a bond to one of its atoms is too low, by up to about half where that atom is much the lighter. Reactants and products are each at their lowest found, and apart, from runs that aren't among those timed here. Atoms count as bonded within 1.22 times the sum of their covalent radii plus 0.1 Å, and hollows of different stacking aren't told apart.", "search": "The learned potential PET-MAD began 36 scans and 80 guesses with the bonds half made, and refined the lowest, which it also tried at 24 other places. Another learned potential climbed from 32 copies of the lowest tops. DFT tried 1 of the lowest paths, and a lower one may exist. Moves between sites and conformers are taken to be faster than the step. One calculator jumped between all these structures, which is the likely cause of any warning on its trajectory's energy.", "known_errors": ["Against 15 barriers of small molecules on Ru, Rh, Ir and NiAl, derived from measurements (three are those of functionals that match molecular beams, one of them RPBE), the mean absolute error was 0.41 eV (46% of the mean size) in rev-vdW-DF2, 0.50 (55%) in r²SCAN+rVV10, 0.35 (39%) in optB88-vdW and 0.16 (18%) in RPBE. On average rev-vdW-DF2 put the 7 from the gas 0.56 eV (77%) too low, the 5 splittings on the surface 0.29 eV (31%) too low and the 3 recombinations 0.28 eV (22%) too high. In rev-vdW-DF2, 29 differences between them of over 0.2 eV (0.87 on average) were 58% off, and 86% had the right sign. So rev-vdW-DF2 missed our pass mark (0.2 eV and 25%, with differences under 50% off and 85% right in sign). RPBE met it. Trends between faces are barely tested. No measured case had a halogen, a precursor or a large ligand, or was on Mo or a silicide.", "In all 26 whole reactions that were checked against tabulated enthalpies (of metal halides, carbonyls and RuO₄), all four methods put the way from the gaseous precursor to the film too far uphill, by a mean 1.6 to 1.9 eV a molecule (47% to 57% of the mean size). Their spread doesn't show this error, and how it's shared among the steps is unknown.", "A random 162 steps were searched again on PET-MAD alone, about three times as hard and from another seed. In rev-vdW-DF2 its top was over 0.1 eV lower (about 14% of a typical barrier) in 24, and that much higher in 11. Only 10 of the lower ones were converged saddles that lead to the products, and those were at most 0.5 eV lower.", "As a test of the program alone, VASP made r²SCAN+rVV10 single points on the same structures for 1099 steps of smaller fragments without spin. Its barriers differed from our DFT code's by a mean 0.004 eV (0.6% of their mean size), and by at most 0.03."], "outcome": "The top is a saddle that was converged on DFT's forces, with a negative curvature along its mode. DFT relaxations from its two sides gave the structures before and after it. Those could stop at 0.05 eV/Å, so either may be a shelf and no true minimum. It's the highest point of a path of several stages, not all of which DFT followed.", "top_above_the_reactants_eV": {"rev-vdW-DF2": 0.36, "r²SCAN+rVV10": 0.26, "optB88-vdW": 0.38, "RPBE": 0.57, "range": "0.31 eV, 79% of their mean size (0.12 eV without RPBE)"}, "reaction_energy_eV": {"rev-vdW-DF2": -0.87, "r²SCAN+rVV10": -0.99, "optB88-vdW": -0.8, "RPBE": -0.61, "range": "0.38 eV, 46% of their mean size (0.19 eV without RPBE)", "signs": "agree"}, "rates": {"about": "By transition-state theory, at kT/h over the highest in free energy of the top and the two sides, with no tunnelling, diffusion or count of equivalent paths. Where two fragments meet, a constant is per site, and is to be multiplied by both coverages. The adsorbate's atoms vibrate harmonically on a rigid slab, with imaginary modes and those under 50 cm⁻¹ raised to that, which understates the entropy of what is loosely bound.", "°C": [200, 300, 400], "forward": {"rev-vdW-DF2_zero_point_change_to_the_top_eV": -0.02, "rev-vdW-DF2_prefactor_over_the_top_at_300_°C_per_s": "9.4e+11", "log10_rate_constant_per_s": {"rev-vdW-DF2": [8.3, 9.0, 9.4], "r²SCAN+rVV10": [9.4, 9.9, 10.2], "optB88-vdW": [8.1, 8.8, 9.3], "RPBE": [6.1, 7.1, 7.9], "range": [3.3, 2.8, 2.3], "range_without_RPBE": [1.3, 1.1, 0.9]}}, "backward": {"rev-vdW-DF2_zero_point_change_to_the_top_eV": -0.01, "rev-vdW-DF2_prefactor_over_the_top_at_300_°C_per_s": "1.8e+13", "log10_rate_constant_per_s": {"rev-vdW-DF2": [0.2, 2.5, 4.1], "r²SCAN+rVV10": [0.0, 2.3, 4.0], "optB88-vdW": [0.8, 3.0, 4.5], "RPBE": [0.8, 3.0, 4.5], "range": [0.8, 0.7, 0.5], "range_without_RPBE": [0.8, 0.7, 0.5]}}}, "in_rev-vdW-DF2": {"apart": {"Al(CH3)2Cl2*": "Cl to 1 Al (×2)", "NiCl*": "Ni to 4 Al and 1 Ni; Cl to 1 Al", "Al(CH3)Cl2*": "Al to 1 Al; Cl to 1 Al (×2)", "Ni(CH3)Cl*": "Ni to 4 Al and 1 Ni; C to 1 Al; Cl to 1 Al"}, "along_the_path": {"before": {"eV_against_the_top_on_the_structures_mesh": -0.11, "parting_Al1–C6_Å": 1.97, "forming_C6–Ni12_Å": 4.45, "bonded": "Cl to 1 Al (×2); Ni to 4 Al and 1 Ni"}, "top": {"eV_against_the_top_on_the_structures_mesh": 0.0, "parting_Al1–C6_Å": 1.97, "forming_C6–Ni12_Å": 2.83, "bonded": "Cl to 1 Al (×3); Ni to 4 Al and 1 Ni"}, "after": {"eV_against_the_top_on_the_structures_mesh": -0.12, "parting_Al1–C6_Å": 2.02, "forming_C6–Ni12_Å": 2.15, "bonded": "Cl to 1 Al (×3); Ni to 4 Al and 1 Ni"}}, "at_the_top": {"bonds_to_the_slab_Å": {"Cl10–Al(s)": [2.37], "Cl11–Al(s)": [2.48], "Ni12–Al(s)": [2.37, 2.4, 2.5, 2.5], "Ni12–Ni(s)": [2.71], "Cl13–Al(s)": [2.3]}, "own_bonds_Å": {"Al1–C2": 1.95, "Al1–C6": 1.97, "Al1–Cl10": 2.34, "Al1–Cl11": 2.31, "Ni12–Cl13": 2.31}, "bader_charge_e": -2.63, "bader_charges_e": {"Al1": 2.29, "C2": -0.71, "C6": -0.73, "Cl10": -0.89, "Cl11": -0.85, "Ni12": -0.99, "Cl13": -0.74}, "work_function_eV": {"clean": 4.22, "with_it": 4.19}, "d_band_centre_of_the_bonded_atoms_when_clean_eV": -1.98, "largest_move_of_a_slab_atom_Å": 0.13, "wavenumbers_cm-1": "38i 30 49 55 85 86 98 117 120 123 132 138 144 173 185 187 192 211 274 285 306 563 569 613 672 689 695 1191 1210 1335 1381 1402 1405 2747 2932 2934 2991 3004 3012", "structure_Å": "Al1 0.00 0.00 3.61; C2 0.40 -0.98 5.25; H3 0.75 -2.00 5.04; H4 -0.49 -1.05 5.89; H5 1.18 -0.47 5.84; C6 -0.66 1.85 3.61; H7 -1.27 2.24 2.75; H8 -1.29 1.99 4.51; H9 0.19 2.55 3.67; Cl10 2.01 -0.19 2.42; Cl11 -1.47 -1.35 2.45; Ni12 -2.19 1.13 1.34; Cl13 -4.22 0.86 2.40; Al(s) 2.12 -0.17 0.05; Al(s) -1.78 -0.95 0.02; Ni(s) -2.33 1.01 -1.36; Al(s) -4.30 0.65 0.11; Al(s) -2.61 3.07 0.00; Al(s) -0.30 1.48 -0.05"}}, "run_times": ["a search for a fragment's poses with the learned potential PET-MAD (95 atoms): 728 s on 16 vCPUs (AMD EPYC).", "a search for a step's saddles with the learned potential PET-MAD (97 atoms): 3,586 s on 16 vCPUs (AMD EPYC).", "rev-vdW-DF2 search for a saddle and its ends in our DFT code, with the learned potential PET-MAD choosing the steps (97 atoms): 645 s on 16 vCPUs (Intel Xeon).", "rev-vdW-DF2 relaxation of a slab in our DFT code (84 atoms): 53 s on 16 vCPUs (Intel Xeon).", "rev-vdW-DF2 single point on a slab in our DFT code, with a search for lower electronic states, 3 runs (84 to 97 atoms): 37 to 456 s each on 16 vCPUs (AMD EPYC, Intel Xeon).", "r²SCAN+rVV10 single point on a slab in our DFT code, with a search for lower electronic states, 2 runs (84 to 97 atoms): 130 to 145 s each on 16 vCPUs (AMD EPYC).", "optB88-vdW single point on a slab in our DFT code, with a search for lower electronic states, 2 runs (84 to 97 atoms): 70 to 73 s each on 16 vCPUs (AMD EPYC, Intel Xeon).", "RPBE single point on a slab in our DFT code, with a search for lower electronic states, 2 runs (84 to 97 atoms): 44 to 49 s each on 16 vCPUs (AMD EPYC, Intel Xeon).", "searches for saddles and their ends with a learned potential, and not DFT (97 atoms): 24 s on one shared H100.", "rev-vdW-DF2 force constants of an adsorbate by finite differences in our DFT code, 3 runs (97 atoms): 342 to 876 s each on 16 vCPUs (AMD EPYC, Intel Xeon)."]}